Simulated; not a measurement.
{"formula": "ScMgNi4", "space_group": "F-43m", "property": "optical response and colour of a metal", "method": {"name": "r²SCAN", "program": "dft", "known_error": "In our tests on 21 metals, its reflectance near 633 nm missed the measured one by 4 percentage points in the median, but by 19 to 28 in copper, TiN and AuAl₂, and in an earlier test by 38 in VN."}, "notes": ["The spectrum is that of independent particles, without local fields or spin–orbit coupling. The free electrons' damping isn't calculated, but taken as 0.1 eV. The transitions between bands are smeared by 0.1 eV, and their lifetimes, which would smooth peaks and dips, are left out.", "A reflectance is a flat surface's at normal incidence, and the colour is that of its mirror reflection in daylight. They and ε are means over polarisations. The film is free-standing and has that mean ε, and the sunlight is AM1.5G. The sphere is far smaller than the wavelength, and a value for a range is a mean over photon energy. The dip is the lowest clear local minimum from 390 to 750 nm, and its place is only rough.", "The lowest plasmon is taken as the first energy at which ε₁ rises through zero with an ε₂ under 2, or under 5 if that zero is sharp. The strongest peak of energy loss can lie far higher. Over 8 eV ε₁ often grazes zero, so the plasmon can be many eV wide, and another zero could have counted. Its energy hasn't been tested against measurement."], "structure": {"cell": {"a": 6.789}, "sites": [["Sc", "4a", 0, 0, 0], ["Mg", "4c", 0.25, 0.25, 0.25], ["Ni", "16e", 0.6243, 0.6243, 0.6243]], "relaxed_in": "r²SCAN", "starting_structure": "a calculated one from the Alexandria database"}, "values": {"unscreened_plasma_energy_of_free_electrons_eV": 3.92, "lowest_plasmon_eV": 9.18, "interband_onset_eV": null, "reflectance_percent": {"450 nm": 46, "550 nm": 59, "633 nm": 67, "650 nm": 69}, "permittivity_at_633_nm": {"ε1": -11, "ε2": 15}, "dip_in_reflectance": {"wavelength_nm": 440, "reflectance_percent": 45}, "interband_ε2": {"0.5 eV": 92, "0.75 eV": 81, "1 eV": 41, "1.25 eV": 38, "1.5 eV": 35, "2 eV": 14, "3 eV": 12, "5 eV": 8.0}, "plasmonic_quality_−ε1/ε2_at_633_nm": 0.73, "colour_CIELAB": {"L*": 81, "a*": 0, "b*": 11, "C*": 11}, "sunlight_absorbed_by_an_opaque_piece_percent": 35, "daylight_through_a_10_nm_film_percent": 30, "absorption_of_a_small_sphere_in_water_um2_per_um3": {"400 to 700 nm": 20, "700 to 1350 nm": 3.8}, "mean_interband_ε2_from_800_to_2500_nm": 57}, "ground_state": {"method": "r²SCAN", "program": "dft", "energy_above_hull_meV_per_atom": 0, "magnetic_order": "none"}, "notes_on_the_results": {"notes": ["The mean ε₁ first rises through zero at 0.42 eV, but with an ε₂ of 87 that is too damped to count as a plasmon. The lowest zero that is sharp, or has little loss, is the plasmon at 9.18 eV.", "Up to 8 eV, the mean ε₂ of the transitions between bands has local peaks of 111 at 0.6 eV, 13 at 4.5 eV and 2.8 at 6.9 eV. It is already over 1 at 0.3 eV, the lowest energy that is looked at, so no onset is given. A clear window, in which it stays under 1 just above the plasmon, is looked for only where the plasmon lies under 5 eV.", "Between 0.5 and 5 eV, a small sphere of it in water absorbs with its most prominent peak at 4.20 eV, where its cross-section for each volume is 45 μm² per μm³ and ε is −1.5 + 9.6i. By 5 eV that cross-section has risen further, to 61. The sphere's plasmon needs ε₁ near −3.5 and a small ε₂."]}, "run_times": {"this_property": ["r²SCAN single point with independent-particle optics (6 atoms, 9×9×9 k-mesh, 51 empty bands, k·p interpolation between the k-points): 2.8 min on 4 vCPUs (AMD EPYC)."]}}